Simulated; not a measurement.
{"formula": "CaWF5", "space_group": "P2_1/c", "property": "relaxed structure and formation energy", "method": {"name": "r²SCAN+U (U = 3 eV on W)", "program": "dft", "known_error": "On oxides and halides with a U in our tests, it missed measured formation enthalpies by 0.03 eV per atom and volumes by 1% on average. Its competing phases and elements may have used any of our builds. Put on one zero, their energies agreed within 0.13 meV per atom in nine of ten, but about one magnetic run in fifty ended in another state."}, "notes": ["DFT took every step of the relaxation. No distortion of lower symmetry was looked for, except any that an order of spins or orbitals brings, so the crystal may be unstable against one.", "The values with spin–orbit coupling rest on a further run, with no atom moved and the spins started along c. All the others leave it out.", "The hull is built from a list of measured and predicted phases of these elements, in the same method. Most of those were relaxed by a learned potential and then loosely by DFT, which in a few left the potential's cell as it was.", "The energies of the metals with a U, and of O₂, F₂ and Cl₂, each have a shift that is fitted to measured formation enthalpies.", "In our tests on fluorides of Cr and Co, the method favoured the metal's higher valence by about 0.2 eV per metal atom, which bears on the energy above the hull.", "A label such as F1 counts that element's sites, in the structure's order.", "The formation energy is relative to fcc Ca, W's fitted energy and F₂'s fitted energy.", "The formation energy isn't corrected for spin–orbit coupling.", "The gap in r²SCAN+U may be too narrow, but a U on Mo or W can also open a gap in a crystal that is really a metal.", "The magnetic orders were compared without spin–orbit coupling, which is strong on W, and can change which is lowest.", "r²SCAN+U can choose the wrong magnetic order, or give one to a crystal that really has none."], "caution": "Some of these results are doubtful; see the notes after them.", "structure": {"cell": {"a": 5.498, "b": 10.861, "c": 7.68, "beta": 109.31}, "sites": [["Ca", "4e", 0.0307, 0.0161, 0.2543], ["W", "4e", 0.3903, 0.246, 0.6014], ["F", "4e", 0.0935, 0.1151, 0.5524], ["F", "4e", 0.1433, 0.1048, 0.0017], ["F", "4e", 0.3061, 0.6374, 0.3529], ["F", "4e", 0.3696, 0.1734, 0.3446], ["F", "4e", 0.3743, 0.6, 0.8001]], "relaxed_in": "r²SCAN+U (U = 3 eV on W)", "before_relaxation": {"source": "a calculated one from the Materials Project", "space_group": "P2_1/c", "cell": {"a": 5.717, "b": 10.86, "c": 7.975, "beta": 109.82}, "sites": [["Ca", "4e", 0.027, 0.015, 0.2535], ["W", "4e", 0.3925, 0.247, 0.5998], ["F", "4e", 0.1023, 0.1134, 0.5554], ["F", "4e", 0.1345, 0.1067, 0.0009], ["F", "4e", 0.3102, 0.6308, 0.3513], ["F", "4e", 0.3586, 0.1826, 0.3403], ["F", "4e", 0.3605, 0.6016, 0.8073]]}}, "values": {"formation_energy_eV_per_atom": -3.218, "energy_above_hull_meV_per_atom": 56, "band_gap_eV": 3.29, "gap_is_direct": false, "least_direct_gap_eV": 3.31, "density_g_per_cm3": 4.89, "volume_Å3_per_atom": 15.46, "magnetic_order": "ferromagnetic", "kind_of_order_is_decided_in_this_method": false, "net_moment_μB_per_formula_unit": 3.0, "band_gap_with_spin_orbit_eV": 3.27, "dimensions_of_bonding": 3, "is_polar": false, "nearest_neighbours_Å": {"W–F": 2.03, "Ca–F": 2.2}, "neighbours": {"Ca": "7 F at 2.20 to 2.45 Å", "W": "6 F (2 at 2.03, 2 at 2.09 and 2 at 2.10 Å) [WF₆ octahedron, angles 77 to 102°]", "F1 and F2": "1 W at 2.09 to 2.10 Å and 2 Ca at 2.29 to 2.45 Å", "F3 and F5": "1 W at 2.03 Å and 1 Ca at 2.20 Å", "F4": "2 W at 2.09 and 2.10 Å (133° apart) and 1 Ca at 2.45 Å"}, "shortest_distances_of_other_pairs_Å": {"Ca–W": 3.67, "Ca–Ca": 3.82, "W–W": 3.84}, "lowest_mixture_of_other_formulas": [{"formula": "CaWF6", "space_group": "R-3", "share_of_atoms": 0.857, "formation_energy_eV_per_atom": -3.287, "structure_is_from": "the Materials Project"}, {"formula": "CaF2", "space_group": "Fm-3m", "share_of_atoms": 0.107, "formation_energy_eV_per_atom": -4.259, "structure_is_from": "the Materials Project"}, {"formula": "W", "share_of_atoms": 0.036}], "energy_above_that_mixture_meV_per_atom": 56}, "notes_on_the_results": {"notes": ["Through its 7 F, Ca shares edges with 2 Ca and 2 W, and corners with 4 W. Through its 6 F, W shares edges with 2 Ca, and corners with 4 Ca and 2 W (W–F–W 133°).", "Started from a learned potential's guess instead, DFT ends with 28 of the 28 atoms over 0.15 Å from the places that are given, by up to 2.27 Å for F, in a cell that is strained by up to 34%, and with other spins. That is 1780 meV higher for all 28 atoms together, or 64 meV per atom.", "Another structure of this formula, one from the Materials Project in space group C2/c, lies 7 meV per atom below the crystal. That structure has a formation energy of −3.224 eV per atom and 16.0 Å³ per atom, and is listed with 14 atoms in its primitive cell. On its own mesh of k-points, that structure's gap is 3.5 eV in r²SCAN+U (a full calculation may find another magnetic order, and a gap that differs by about 1 eV).", "The lowest calculated mixture of competing phases rests on the fitted energy of W, with which that metal's compounds are usually off by 0.1 eV for each of its atoms, and seldom by over 0.3. Alloys and other metal-rich compounds of W are left out in r²SCAN+U, and one of them might lower the mixture.", "The magnetic order is undecided, since the lowest states are too close to rank with confidence.", "The gap depends on the order: in r²SCAN+U and on the same k-points, another state, with opposed spins and no net moment, has a gap that is 0.15 eV wider.", "Occupations of the d shells' natural orbitals, out of 1 for each spin, with U = 3 eV on W: W, majority 0.99 × 2, 0.97, 0.22, 0.20 and minority 0.20, 0.18, 0.10, 0.08 × 2.", "The band gap is indirect, from a point near k = (0.13, 0, 0.37) to Γ. Both edges of the gap belong to the majority spin. The least direct gap within one spin lies at Γ. Here k is in the reciprocal axes of the conventional cell."]}, "run_times": {"relaxation_and_ground_state": ["The learned potential PET-MAD, first guess at the structure, which DFT may not use (28 atoms): 49 s on 4 vCPUs (AMD EPYC).", "r²SCAN+U single point, 53 runs: from 6 s (28 atoms, 24 k-points, spin-polarised, light settings) to 99 s (28 atoms, 210 k-points, spin-polarised) on 16 vCPUs, summing to 20 min.", "r²SCAN+U single point, 15 runs (28 atoms, light settings): from 17 s (20 k-points) to 74 s (20 k-points, spin-polarised) on 4 vCPUs (Intel Xeon), summing to 11 min.", "r²SCAN+U search for the lowest filling of the orbitals, 5 runs (28 atoms, 8 k-points, spin-polarised, light settings): 84 s to 19 min each on 4 vCPUs (Intel Xeon), summing to 52 min.", "r²SCAN+U relaxation, 18 runs: from 17 s (28 atoms, 12 k-points, spin-polarised, 5 steps) to 16 min (28 atoms, 210 k-points, spin-polarised, 20 steps) on 16 vCPUs, summing to 52 min.", "r²SCAN+U relaxation, with its SCF unconverged, 3 runs (56 atoms, 36 k-points, spin-polarised): 18 to 24 min each on 16 vCPUs (Intel Xeon), summing to 63 min.", "r²SCAN+U relaxation, 3 runs (56 atoms, 36 k-points, spin-polarised): from 55 min (7 steps) to 92 min (11 steps) on 32 vCPUs (Intel Xeon), summing to 3.7 h.", "r²SCAN+U relaxation, 2 runs (spin-polarised): 2.0 min (56 atoms, 36 k-points, 2 steps) and 7.5 min (28 atoms, 40 k-points, 10 steps) on 16 vCPUs (AMD EPYC).", "r²SCAN+U single point, 4 runs (spin-polarised): from 46 s (28 atoms, 32 k-points) to 6.9 min (56 atoms, 60 k-points) on 16 vCPUs, summing to 13 min.", "r²SCAN+U single point with band energies, 3 runs (28 atoms, spin-polarised): from 22 s (96 k-points, bands at 25 k-points) to 1.7 min (96 k-points, bands at 87 k-points) on 16 vCPUs, summing to 2.7 min.", "r²SCAN+U+SOC single point with band energies (28 atoms, 20 k-points, bands at 16 k-points): 25 s on 16 vCPUs (AMD EPYC).", "Together these used 164 vCPU-hours."]}}